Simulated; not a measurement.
{"formula": "Cu3MnS4", "space_group": "Pmn2_1", "property": "Bader charges", "method": {"name": "r²SCAN, with Bader's analysis of the density", "program": "our DFT code", "known_error": "In our tests on over 100 crystals, our DFT code's and VASP's mean charges of an element differed by 0.01 e in the median, and by about 0.3 e at most, in perchlorates, where our DFT code's match a calculation with all the electrons."}, "notes": ["Sites are numbered by element in the order of the structure's list, and are given only where an element's atoms differ by 0.05 e or more.", "A Bader charge is not an oxidation state: in a salt it's usually smaller, and in an alloy it also counts how the atoms share the space.", "Our own script averages the atoms' charges, and gives any maximum of the density on a bond between two like atoms of a non-metal or metalloid to those atoms.", "Electrons between the atoms, as in an electride, count as an atom's unless the density has a maximum there.", "The remaining notes are on the crystal's structure and ground state.", "Without a U, r²SCAN can turn an insulating sulfide or selenide with moments into a metal, as r²SCAN did GaV₄S₈ in our tests, though most such metals had no gap in HSE06 either.", "r²SCAN can give a metal moments that are too large, or that the real one lacks, and can choose the wrong order."], "caution": "The crystal's structure or ground state is in some doubt; see the notes after the results.", "values": {"mean_charges_e": {"Cu": 0.62, "Mn": 1.18, "S": -0.76}, "charges_of_unlike_sites_e": {"S1": -0.78, "S2": -0.71, "S3": -0.78}, "mean_basin_volumes_Å3": {"Cu": 12.9, "Mn": 11.4, "S": 24.2}}, "structure": {"cell": {"a": 7.421, "b": 6.386, "c": 6.211}, "sites": [["Cu", "2a", 0, 0.1729, 0], ["Cu", "4b", 0.2426, 0.3354, 0.5001], ["Mn", "2a", 0, 0.8304, 0.7329], ["S", "2a", 0, 0.168, 0.635], ["S", "2a", 0, 0.8319, 0.0933], ["S", "4b", 0.2537, 0.664, 0.6358]], "relaxed_in": "r²SCAN", "starting_structure": "a calculated one from the Alexandria database"}, "ground_state": {"method": "r²SCAN", "program": "our DFT code", "energy_above_hull_meV_per_atom": 41, "magnetic_order": "ferromagnetic"}, "notes_on_the_results": {"notes": ["The remaining notes are on the crystal's structure and ground state.", "Another structure of this formula, one built by analogy in space group I-42m, lies 26 meV per atom below the crystal."]}, "run_times": {"this_property": ["Our DFT code, r²SCAN single point with Bader charges (16 atoms, 300 k-points, spin-polarised): 3.2 min on 16 vCPUs (Intel Xeon)."]}}